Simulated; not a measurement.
{"formula": "Ag2Sc2HfS6", "space_group": "P-31m", "property": "point defect", "of": {"defect": "Hf vacancy"}, "method": {"name": "r²SCAN supercell at one k-point, searched from several starting structures in PBEsol, corrected for its size, and set against HSE06's band edges", "program": "VASP 6.6.1, with our DFT code for the band edges and the permittivity, and pydefect 0.10.1 for the correction"}, "notes": ["Charges from +2 to −4 were calculated, in a supercell of 66 atoms whose images lie 11.1 Å apart. There, at one mean-value k-point, away from Γ, VASP relaxed 40 defect structures with PBEsol, and then, with r²SCAN, the best at each charge that the defect held. A relaxation stops, often at its first step in the second functional, once it is predicted to gain under 4 meV more in the first or 8 meV in the second, and that gain is counted. One that runs out of steps may have up to 50 meV left. The size correction (after Kumagai and Oba) uses a static permittivity of 12 to 29 by axis.", "The band edges are HSE06's, by our DFT code, 1.9 eV apart. Aligned by the mean electrostatic potential, HSE06's valence-band top lies 0.37 eV below r²SCAN's, and its conduction-band bottom 0.22 eV above r²SCAN's, whose gap is 1.27 eV with the supercell's settings. These values leave out spin–orbit coupling, which narrows the ground state's gap by 0.02 eV. Unless it is said below, a deep level stays put while those edges move, so its depth changes by that edge's shift.", "The remaining notes are on the crystal's structure and ground state.", "r²SCAN puts Cu's and Ag's filled d levels too high, so such a compound's gap is typically 0.6 to 1.1 eV too narrow, and can close."], "caution": "Some of these results are doubtful; see the notes after them.", "values": {"stable_charges": null, "transition_levels": null, "formation_energy_with_fermi_level_at_valence_band_top_eV": null, "formation_energy_with_fermi_level_in_mid_gap_eV": null}, "structure": {"cell": {"a": 6.383, "c": 6.392}, "sites": [["Ag", "2c", "1/3", "2/3", 0], ["Sc", "2d", "1/3", "2/3", 0.5], ["Hf", "1b", 0, 0, 0.5], ["S", "6k", 0.3284, 0, 0.2735]], "relaxed_in": "r²SCAN", "starting_structure": "a calculated one from the Alexandria database"}, "ground_state": {"method": "r²SCAN", "program": "our DFT code", "energy_above_hull_meV_per_atom": 20, "magnetic_order": "none"}, "notes_on_the_results": {"notes": ["The defect's levels aren't settled, since at a charge of +2, 0 and −2 the whole cell rearranged. Started from the same rearrangement, the perfect supercell gains nothing that matters in PBEsol, so the rearrangement is the defect's own, and reaches too far for this cell.", "The study goes on without counting those runs of the defect, so none of the numbers below is settled. Started from the distortion around one of the defect's states, the perfect supercell falls by 0.11 eV in PBEsol, and each state's energy may hold a gain of that kind. As the Fermi level rises through the gap, the defect's charge goes from +2 to 0, then −2, then −4. (+2/0) lies 0.30 eV above the valence-band top and 1.56 eV below the conduction-band bottom. It takes more than one electron at once (negative U), and there the charge +1 lies 0.30 eV higher. (0/−2) lies 0.91 eV above the valence-band top and 0.95 eV below the conduction-band bottom. It takes more than one electron at once (negative U), and there the charge −1 lies 0.57 eV higher. (−2/−4) lies 0.99 eV above the valence-band top and 0.87 eV below the conduction-band bottom. It takes more than one electron at once (negative U), and there the charge −3 lies 0.35 eV higher.", "At a charge of −4, its 6 nearest S (at first 2.55 Å away) move about 0.05 Å outwards. At a charge of −2, its 6 nearest S (at first 2.55 Å away) move by up to 0.3 Å outwards and 0.6 Å inwards, and two S have formed a bond of 2.10 Å. At a charge of 0, one S atom nearby moves 1.9 Å towards the site, and then has 2 S at 2.10 to 2.12 Å. At a charge of +2, one S atom nearby moves 2.8 Å, into the empty site, and then has 3 S at 2.10 to 2.21 Å.", "Formation energy, not settled: 2.71 eV with the Fermi level in mid-gap (2.15 eV at the valence-band top and −0.89 eV at the conduction-band bottom), under the conditions of growth that favour the defect most, with a chemical potential, counted from the element at 0 K, of −5.61 eV for Hf, in equilibrium with solid AgScS₂ from the Materials Project, solid AgScHfS₄ from Alexandria, solid AgS₂ (structure by analogy) and solid Sc₂S₃ from the Materials Project. Under the conditions that favour it least, it costs 0.84 eV more. Where the energy is below zero, the defect would form until it had moved the Fermi level. These energies put the crystal 20 meV per atom above its competing phases of other formulas, which is within the functional's error, so it is taken as level with them, which narrows the chemical potentials' range or fixes them.", "At a charge of −3 the defect can capture an electron from the conduction-band bottom, which frees 1.22 eV. Its luminescence isn't settled, since its levels aren't, so these numbers are only for information. The atoms then move, by 1.6 amu^½ Å in mass-weighted distance, and give 0.15 eV to phonons, so the emission peaks at 1.07 eV. Of that relaxation, 0.11 eV is the correction for the cell's size, mostly for the ions' polarisation beyond it. The motion and its forces are only those within the cell. They relax too little within the cell for the phonons' energy to be told from noise, but by a classical estimate the band is 0.21 eV wide at half its height at 300 K. As it came, that energy is 29 meV, for a Huang–Rhys factor of 5.1, which is only for information. The two states' parabolas cross 1.9 eV up, which is the classical barrier to capture without light. Any error in HSE06's gap passes into these energies. This capture is at the level (−3/−4), 0.65 eV above the valence-band top and 1.22 eV below the conduction-band bottom. That isn't among the levels above, since the state at a charge of −3 misses being stable by 0.35 eV where it comes nearest. In that state, with one unpaired electron, its 6 nearest S (at first 2.55 Å away) move about 0.05 Å outwards.", "At a charge of +2, +1, 0, −1 and −2 at least one starting structure didn't settle, or rearranged the whole cell, and is left out. At a charge of −2 or above, the vacancy's holes can bond the anions around it in many ways. So further starting structures brought those anions together, or moved one towards the empty site. The most promising new structures, if any, were also relaxed in r²SCAN, and count where it finds them clearly lower. A still lower one isn't ruled out.", "These further numbers aren't settled. States at a charge of +2, 0 and −2 aren't counted, since the whole cell rearranged. If they are counted, then by r²SCAN's own states, at +2, +1, 0, −1, −2, −3 and −4, (+2/0) lies 0.24 eV above the valence-band top, (0/−2) lies 0.84 eV above the valence-band top, (−2/−4) lies 0.74 eV below the conduction-band bottom and the uncounted state at a charge of +2 misses being stable by 0.03 eV. The formation energy in mid-gap is then 2.45 eV, under the conditions of growth that favour the defect most.", "At a charge of +2 it has in effect become S on Hf's site beside a vacancy of S. No barrier to that change was calculated, so a plain vacancy may persist, with other levels. Only the nearest neighbours are listed, so longer bonds may be left out.", "The remaining notes are on the crystal's structure and ground state.", "The crystal's relaxation began in space group C2/m with 11 atoms in the primitive cell, and ended within 0.03 Å of the higher symmetry of space group P-31m."], "on_the_method": {"known_error": "This sort of defect wasn't checked systematically, but donors' levels deeper than 0.1 eV were 0.4 eV from measured ones on average, and anion vacancies' 0.6 eV; formation energies were 0.5 eV off for Schottky and Frenkel pairs, nearly all in halides, and a like calculation of neutral oxygen vacancies was 0.8 eV off."}}, "run_times": {"this_property": ["Our DFT code, r²SCAN single point, 2 runs (11 atoms): 7 s (36 k-points) and 14 s (180 k-points) on 4 vCPUs (Intel Xeon).", "Our DFT code, HSE06 single point with band energies (11 atoms, 81 k-points, bands at 8 k-points): 3.6 min on 16 vCPUs (AMD EPYC).", "Our DFT code, r²SCAN single point with band energies (11 atoms, 90 k-points, bands at 4 k-points): 14 s on 4 vCPUs (Intel Xeon).", "Our DFT code, r²SCAN DFPT Γ-point phonons, permittivity and Born charges with their ground state (11 atoms, 72 k-points, 7×7×7 k-mesh for the density and further k-points of its own for the field's response): 1.8 min on 16 vCPUs (AMD EPYC).", "pydefect, finite-size charge corrections, 42 runs: 2 to 5 s each on 4 vCPUs, summing to 2.0 min.", "Its runs, timed or not, include those on the perfect crystal, and any on an element, but not those behind its hull of competing phases."]}}